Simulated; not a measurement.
{"film": "Co", "face": "Co(0001)", "precursor": "Co(iPr-amd)2", "co_reactants": ["O2", "CH3OH"], "abbreviations": {"HiPr-amd": "N,N'-diisopropylacetamidine, C8H18N2", "iPr-amd": "N,N'-diisopropylacetamidinate, C8H17N2"}, "about": "A calculated cycle of thermal atomic layer deposition (ALD), in growth on one face of the film itself, so it says nothing of nucleation on another material. Its values are calculated, and use a measurement only where they say so. The precursor and the process may never have been tried, and volatility wasn't calculated. * marks an adsorbed species, (g) a gas and (s) a solid. Formulas show which atoms are joined, and no multiple bonds.", "caveat": "In rev-vdW-DF2's tests of this slab with Cl, CO and an adatom, a finer k-mesh than the energies' moved an energy of adsorption by up to 0.02 eV (1.2%), a wider cell (where the site was the same) by 0.01 eV (0.7%), and more held layers by 0.02 eV (0.9%), where the percentages are of those energies' mean size. r²SCAN+rVV10 makes the clean slab a stronger magnet than rev-vdW-DF2 does (1.80 μB an atom against 1.67), and can stand apart on it: counted from CH₄ and H₂, it puts a C atom 0.67 eV higher, against at most 0.13 on the pure metals without spin.", "series": ["Thermal ALD on Co(0001) with O2 and then CH3OH, in which the metal's precursor changes", "Thermal ALD on Co(0001) from Co(iPr-amd)2, in which the co-reactant changes", "Thermal ALD from Co(iPr-amd)2 and O2 and then CH3OH, in which the film or its face changes"], "conditions": "Co(iPr-amd)2 at 10 Pa for 2 s, then O2 at 100 Pa for 10 s, then CH3OH at 100 Pa for 10 s, each followed by 5 s in vacuum.", "method": {"slab": "The slab was cut from the crystal at rev-vdW-DF2's lattice (a = 2.478, c = 4.003 Å), and is 6.0 Å thick, with its lowest 50% of atoms held. It's a magnet in rev-vdW-DF2, with up to 1.7 μB on an atom, and the learned potentials that proposed its structures take no spin.", "dft": "Plane-wave PAW DFT in our DFT code. Each adsorbed fragment and each step was calculated alone on a slab about 11 to 14 Å wide. Learned potentials proposed poses and paths, and rev-vdW-DF2 gave the structures and the adsorbates' harmonic vibrations. r²SCAN+rVV10, optB88-vdW and RPBE are single points on those. optB88-vdW is close kin to rev-vdW-DF2, so their agreement shows little. RPBE has no dispersion, and can leave a molecule unbound on those structures, which acts as a false barrier to its landing, so its kinetics means little for bulky precursors.", "network": "The steps were listed by rule: the loss of each ligand, the scissions of small fragments, chosen transfers of H and of ligands, and the ways to volatile products. A step outside that list may be faster. A metal complex or silane that any of our cycles doses is taken only in the pose in which it lands, even where a step makes it on the face. Some have a form that is lower by 0.2 to about 2 eV, so such a step can be far too slow. A larger ligand breaks down only by the one or two routes that a rough search with the learned potential PET-MAD found easiest, and takes H in one order. That choice matters: for one Ru precursor, adding other cycles' carbon fragments cut the growth 7 to 600 times, and the precursor's own deposition thousands of times.", "rates": "Harmonic transition-state theory, on the adsorbates' own modes less a saddle's lowest, with those under 50 cm⁻¹ raised to that, and ideal gases with their full entropy. There's no tunnelling, and equivalent paths count once. Diffusion and a molecule's landing in its adsorbed state are assumed to have no barrier. An atom joins or leaves a solid, with no barrier, as a bare adatom. On a flat face a lone one usually lies well above the solid, so the last ligand may leave more easily at a real step or island. A metal atom can also do so with one of the face's O, as at a kink, and in a further run with one halogen. Either can give etching, which may or may not be real. Where DFT's layers of a compound film's own elements, or of Al or Zn, gather into islands, atoms also pass straight between those and the solids, which can speed etching as well as growth, though a step's values are a lone adatom's. Other atoms first have to leave theirs.", "simulation": "Our own mean-field rate equations, with 15 sites a nm² and nothing fitted to measurements, ran from the clean face for up to 100 cycles. Residues can go on building up for thousands, so even a growth that isn't marked as still changing may later fall, or stop. By-products never return, one with a metal, Si or B but no C or H leaves no faster than its vapour pressure in that functional allows (where it isn't also a reactant, and the calculated solids and 100 Pa of O2 can make it up; RPBE's is often many powers of ten above the others', and can give false etching), and the face keeps its structure. In a cycle, residues stay on top and block the face, and a solid that their chemical potentials favour is only noted. The precursor was also run by itself, on the steps that all its cycles on this face share, and once more with its metal's carbides, nitrides, oxides and phosphides free to grow and one atomic layer of the film within reach. Any carbon of its own can also become graphite, with no barrier, in a third such run, and in no other. In those three its own O, and its N except on a nitride, are crowded as its other fragments are. No other solid has a surface of its own, so the model can miss the growth of an oxide that ends a real window. The cycles ended sooner only where they repeated exactly, or were very slow to integrate. Any others are marked as still changing if their deposit varied by over 5% plus 0.005 atoms a nm² in the last 30, unless they swing. A swing's mean can depend on the time steps. Bare foreign adatoms that are under 1e-20 a site name no solid, unless the face also holds islands of them, or bare carbon chains.", "crowding": "A fragment's binding weakens as in DFT's layers of it, or of one with the same two or more atoms other than H, and steeply beyond the densest, which a small cell can make too sharp for a large ligand. Any other, and NH3, is raised by the layer's spreading pressure times its van der Waals footprint, and if it's volatile by at most its binding. Any attraction in DFT's layers is left out, unless single atoms gather into islands. A gas with a calculated vapour pressure counts as volatile above 1e-4 Pa, a sharp switch that can itself start or stop the growth. Only this cycle's own layers lend their curves, so another cycle on this face may crowd the same fragment differently. A molecule that may lie on top of the layer takes almost no room, so one that evaporates slowly can pile up past a layer. A metal complex's saddle is raised as its reactants are, and any other by the mean of its two sides. There are no hydrogen bonds between unlike species, so NH3 and H2O are hindered too much. In 5678 of our rev-vdW-DF2 calculations of a fragment or a saddle in a layer of another, made after this rule was chosen, the mean rise was 0.52 eV, and 0.80 eV by this rule, whose mean error was 0.50 eV (77% of the rises' mean size). 40% of those layers were of O, CO, Cl or F, and 75% on pure metals. A full layer can jam, since a step's products need their whole size in it, which can give a false lack of growth. Growth can be very sensitive to those sizes: making one residue 7% smaller cut one cycle's a hundredfold, and giving fragments that differ only in H their own sizes, in place of one, moved some onsets by over 200 K, in several functionals alike. The model also assumes that H crowds only H, that bare metal atoms crowd only each other, that a co-reactant's own O, N, halogen, Si, B, Al or Zn species crowd only each other (but for O beside a halide or oxide precursor), and that all the rest crowd each other. In DFT's layers those groups do crowd each other. The assumption stands in for a real layer's defects and for reactions on top of it, so the groups' amounts can add up to more than a real face holds. One further run has a single group. Where a layer was calculated in two cells, and its lone fragment binds more strongly in the wider one than in the narrower, that gain is left out, as is any smaller repulsion."}, "checks_against_measurements": ["This model missed our pass mark against published processes (70% of each outcome right, and temperatures within 50 K, better than guessing their median and 75% in order). So did an earlier version, whose cases guided its changes. It ran at its own doses, on flat faces, and is fitted to no case, but wasn't built blind to any. Growth counted, self-limited or not, at any temperature that the paper tried, unless one foreign solid stayed favoured. The figures are rev-vdW-DF2's. Its new cases are too few for a pass. Of 6 processes that grew the metal, it grew it in 3, but all of those are just old cases with one more dose. In 6 that grew an oxide or a nitride, it grew no metal, but nothing else either. For 7 precursors, its temperatures of decomposition were a mean 219 K from the published ones (42% of the absolute temperature; +162 K with its sign), or 120 K (23%; +40 K) if their carbon can become graphite, against 85 K for guessing their median. Many of the published ones are only upper bounds, and one is disputed. On the old cases, which are no test of the changes, it grew the metal in 19 of the 24 that did (RPBE in 4, and rev-vdW-DF2 in 2 if every adsorbate crowds every other), and wrongly in 3 of the 11 that didn't. It was off by 78 K (16%; +58 K) in 18 lowest reported temperatures of growth, against 47 K for guessing, and by 267 K (50%; +255 K) in 8 of decomposition, or 126 K (24%; +37 K) with graphite, against 86 K. Temperatures outside 50 to 650 °C count as those ends, and without graphite 9 of the 15 precursors didn't decompose below 650 °C. Most of the processes that grew the metal burn the ligands of Ru, Rh or Ir, and none confirms the model's growth from a chloride, or of a silicide or an aluminide.", "The model also missed our pass mark on published processes for Co, Cu, Ni, Pt, W and four nitrides, with no silicide or aluminide among them. They were listed beforehand, but the model was then changed after runs on closely related cycles, and a few weren't calculated. In rev-vdW-DF2 it grew the metal in 13 of 15 that did (7 if every adsorbate crowds every other, and 4 in RPBE), though two of those were only a Cu precursor's own decomposition. The count stayed at 13 until more of nitrogen's steps were added, which made it 14, but that came after these results had been seen, so the gain is no test. It grew the metal in just 2 of 12 more that had been set aside as poorer tests. It grew a conducting nitride in 2 of 10 that did, and only from 450 °C. Of 28 that gave an oxide, another nitride or nothing, it wrongly grew the conductor in 11 (4 with that crowding), and nothing in 14. With O₂ or O₃ as the only co-reactant, all 12 processes of Co, Cu, Ni and W really gave oxides, but it gave the metal in 7. It was off by a mean 122 K (23% of the absolute temperature; +89 K with its sign) in 11 lowest reported temperatures of growth, most of all on the nitrides, against 79 K for guessing their median. In 11 temperatures of decomposition, many only bounds and none on Cu or Ni, it was off by 264 K (51%; +264 K), or 135 K (26%; +84 K) with graphite, against 66 K. Those figures count as 650 °C the 2 that didn't grow below that, and the 7 that didn't decompose (1 with graphite).", "Against the tabulated enthalpies of 26 whole reactions of 12 precursors (halides, carbonyls and RuO₄), for each molecule of precursor, the mean absolute error was 1.57 eV (47% of the mean size) in rev-vdW-DF2, 1.59 (47%) in r²SCAN+rVV10, 1.94 (57%) in optB88-vdW and 1.76 (52%) in RPBE. Every one was too far uphill in every method, so the methods' spread doesn't show this error. VASP repeated three of them in all but RPBE, and was a further 0.05 to 0.36 eV uphill (2% to 13% of the error). In rev-vdW-DF2, 93 differences between them of over 0.3 eV (5.1 on average) were 15% off, and 95% had the right sign. So rev-vdW-DF2 missed our pass mark (0.5 eV and 15%). For 3 that burn two precursors' ligands, the mean absolute error was 5.53 eV (8.9% of the mean size) in rev-vdW-DF2, 4.46 (7.1%) in r²SCAN+rVV10, 5.67 (9.1%) in optB88-vdW and 4.88 (7.8%) in RPBE. So rev-vdW-DF2 missed our pass mark (the same).", "Against 15 barriers of small molecules on Ru, Rh, Ir and NiAl, derived from measurements (three are those of functionals that match molecular beams, one of them RPBE), the mean absolute error was 0.41 eV (46% of the mean size) in rev-vdW-DF2, 0.50 (55%) in r²SCAN+rVV10, 0.35 (39%) in optB88-vdW and 0.16 (18%) in RPBE. On average rev-vdW-DF2 put the 7 from the gas 0.56 eV (77%) too low, the 5 splittings on the surface 0.29 eV (31%) too low and the 3 recombinations 0.28 eV (22%) too high. In rev-vdW-DF2, 29 differences between them of over 0.2 eV (0.87 on average) were 58% off, and 86% had the right sign. So rev-vdW-DF2 missed our pass mark (0.2 eV and 25%, with differences under 50% off and 85% right in sign). RPBE met it. Trends between faces are barely tested. No measured case had a halogen, a precursor or a large ligand, or was on Mo or a silicide.", "Against 9 binding energies of H, O and small molecules on Ru, Rh and Ir, derived from measurements, the mean absolute error was 0.33 eV (29% of the mean size) in rev-vdW-DF2, 0.49 (43%) in r²SCAN+rVV10, 0.33 (29%) in optB88-vdW and 0.29 (25%) in RPBE. In rev-vdW-DF2, all of them were too strong. RPBE's error is mostly that of NH₃ and two alkanes, which it binds too weakly or not at all. In rev-vdW-DF2, 7 differences between them of over 0.2 eV (0.61 on average) were 25% off, and 100% had the right sign. So rev-vdW-DF2 missed our pass mark (0.2 eV and 25%, with differences under 50% off and 85% right in sign). Trends between faces are barely tested. No measured case had a halogen, a precursor or a large ligand, or was on Mo or a compound."], "this_network": {"fragments": 100, "steps": {"with a saddle": 189, "with no saddle on their lowest proposed path": 2, "with an estimated top": 3, "left out for want of a value": 1}, "layers": 17, "left_out": ["CH3NH2* → CH3* + NH2*"]}, "how_steps_are_given": "Each functional's list is the reaction energy and the barrier (electronic, in eV), and log10 of the rate constant per second at 200, 300 and 400 °C. All are for the bare face, and count from reactants that lie apart, so crowding changes them. A rate is the constant times each reactant's coverage, and a landing's is for one site at its dose's pressure. The bonds and the prefactor are rev-vdW-DF2's, and the prefactor goes with the electronic barrier at 300 °C. The lists of fastest steps rank only scissions, chosen transfers and desorption, and not additions or most other reverse steps, which may be faster.", "cycle": {"simulation": "rev-vdW-DF2's at 375 °C", "outcome": "self-limited growth", "its last cycle's balance for each Co atom, to two figures, without traces but with side reactions, which an endless supply of gas can make huge": "Co(iPr-amd)2(g) + 5000 CH3OH(g) + 39 O2(g) → Co(s) + 0.11 CH3CN(g) + 63 CO2(g) + 3 HCHO(g) + 3.9 HCN(g) + 5000 CO(g) + 10000 H2(g) + 4.1 H2O(g)", "route": "One closed route along that cycle's net flows, for one unit of Co. Others run beside it, so its net reaction needn't be the balance. On balance this route takes up no CH3OH.", "net": {"reaction": "Co(iPr-amd)2(g) + 12 O2(g) → Co(s) + 12 CO2(g) + 4 HCN(g) + 15 H2(g)", "electronic energy, and free energy at 200, 300 and 400 °C with each gas at 1 bar, in eV": {"rev-vdW-DF2": [-36.83, -50.88, -53.18, -55.52], "r²SCAN+rVV10": [-33.95, -48.0, -50.31, -52.65], "optB88-vdW": [-37.28, -51.33, -53.63, -55.97], "RPBE": [-38.07, -52.12, -54.42, -56.76]}, "agreement": "The functionals agree on the sign at 300 °C, where they differ by up to 4.11 eV, or 8% of its mean size.", "by_other_methods": {"about": "Enthalpy at 298 K, partly from measurement. The gases and the solid's free atoms are in each method, in Gaussians, with rev-vdW-DF2's vibrations. The atoms condense by their elements' measured enthalpies of sublimation (CRC Handbook, 2000), and a compound forms from its elements in rev-vdW-DF2. It has no spin–orbit coupling, whose lowering of a heavy atom would put deposition further downhill. No rate or simulation uses it. Against the tabulated enthalpies of 12 reductions of gaseous halides and oxides by H₂, the mean absolute error was 0.46 eV (20% of the mean size) in ωB97M-V, 0.55 (23%) in ωB97M(2) and 0.35 (15%) in CCSD(T). So ωB97M-V missed our pass mark (0.5 eV and 15%). On the 26 reactions by which the slabs' methods were checked, the mean absolute error was 0.72 eV (21% of the mean size) in ωB97M-V, 0.85 (25%) in ωB97M(2) and 0.32 (9.4%) in CCSD(T). On the 3 that burn ligands, the mean absolute error was 1.68 eV (2.7% of the mean size) in ωB97M-V, 1.68 (2.7%) in ωB97M(2) and 0.32 (2.1%) in CCSD(T) (on the 1 that gave a value). No scored case had Rh or Ir. The double hybrid ωB97M(2) can break down on Ni and Co complexes: it gives 4.0 eV for Ni(CO)4 → Ni + 4 CO, over twice CCSD(T)'s 1.9. No scored case had Co.", "enthalpy_at_25_°C_eV": {"ωB97M-V": -40.25, "ωB97M(2)": -40.84}}}, "doses": [{"dose": "Co(iPr-amd)2", "sum": "Co(iPr-amd)2(g) → Co(s) + 4 HCN(g) + 15 H2(g) + 12 C*", "steps": [{"step": "Co(iPr-amd)2(g) → Co(iPr-amd)2*", "rev-vdW-DF2": [-3.02, 0.0, 3.6, 3.6, 3.6], "r²SCAN+rVV10": [-3.11, 0.0, 3.6, 3.6, 3.6], "optB88-vdW": [-3.23, 0.0, 3.6, 3.6, 3.6], "RPBE": [1.28, 1.28, -18.5, -16.0, -14.3]}, {"step": "Co(iPr-amd)2* → Co(iPr-amd)* + iPr-amd*", "note": "Its top is the highest of several saddles.", "rev-vdW-DF2": [-0.56, 0.71, 5.1, 6.4, 7.3], "r²SCAN+rVV10": [-0.61, 0.5, 7.5, 8.3, 8.9], "optB88-vdW": [-0.42, 0.79, 4.3, 5.7, 6.7], "RPBE": [-0.76, 1.03, 1.7, 3.6, 4.9], "bonds_at_the_saddle": "Co–N 2.87 Å", "log10_prefactor": 12.7}, {"step": "Co(iPr-amd)* → Co* + iPr-amd*", "rev-vdW-DF2": [0.1, 0.55, 6.9, 7.9, 8.6], "r²SCAN+rVV10": [0.1, 0.55, 6.8, 7.8, 8.5], "optB88-vdW": [0.12, 0.57, 6.7, 7.7, 8.4], "RPBE": [0.16, 0.85, 3.7, 5.3, 6.4], "bonds_at_the_saddle": "Co–N 2.61 Å", "log10_prefactor": 12.7}, {"step": "iPr-amd* → CH3CH(CH2)NC(CH3)NCH(CH3)CH3* + H*", "times": "2", "rev-vdW-DF2": [-0.18, 0.77, 5.5, 6.6, 7.4], "r²SCAN+rVV10": [-0.29, 0.87, 4.4, 5.7, 6.7], "optB88-vdW": [0.01, 0.94, 3.7, 5.1, 6.2], "RPBE": [0.35, 1.31, -0.3, 1.9, 3.4], "bonds_at_the_saddle": "C–H 1.58 Å", "log10_prefactor": 13.4}, {"step": "CH3CH(CH2)NC(CH3)NCH(CH3)CH3* → CH3CH(CH)NC(CH3)NCH(CH3)CH3* + H*", "times": "2", "rev-vdW-DF2": [-0.08, 0.54, 8.9, 9.7, 10.3], "r²SCAN+rVV10": [0.06, 0.83, 5.8, 7.2, 8.1], "optB88-vdW": [-0.08, 0.58, 8.4, 9.3, 10.0], "RPBE": [-0.18, 0.65, 7.7, 8.7, 9.5], "bonds_at_the_saddle": "C–H 1.70 Å", "log10_prefactor": 14.5}, {"step": "CH3CH(CH)NC(CH3)NCH(CH3)CH3* → CH3CH(CH)NC(CH3)NCH(CH2)CH3* + H*", "times": "2", "rev-vdW-DF2": [-0.06, 0.74, 6.5, 7.6, 8.4], "r²SCAN+rVV10": [-0.07, 0.92, 4.6, 6.0, 7.0], "optB88-vdW": [0.13, 0.82, 5.6, 6.9, 7.8], "RPBE": [0.95, 4.2, 5.7, 6.8], "bonds_at_the_saddle": "C–H 1.57 Å", "log10_prefactor": 14.1}, {"step": "CH3CH(CH)NC(CH3)NCH(CH2)CH3* → CH3CH(CH)NC(CH3)NCH(CH)CH3* + H*", "times": "2", "rev-vdW-DF2": [-0.2, 0.56, 8.6, 9.4, 10.0], "r²SCAN+rVV10": [-0.4, 0.76, 6.4, 7.6, 8.5], "optB88-vdW": [-0.17, 0.52, 8.9, 9.7, 10.3], "RPBE": [-0.14, 0.48, 9.4, 10.1, 10.6], "bonds_at_the_saddle": "C–H 1.68 Å", "log10_prefactor": 14.3}, {"step": "CH3CH(CH)NC(CH3)NCH(CH)CH3* → CH3CH(C)NC(CH3)NCH(CH)CH3* + H*", "times": "2", "rev-vdW-DF2": [-0.09, 0.48, 9.0, 9.8, 10.3], "r²SCAN+rVV10": [0.47, 0.93, 4.2, 5.8, 6.9], "optB88-vdW": [-0.09, 0.5, 8.8, 9.6, 10.2], "RPBE": [-0.13, 0.51, 8.7, 9.5, 10.1], "bonds_at_the_saddle": "C–H 1.59 Å", "log10_prefactor": 14.0}, {"step": "CH3CH(C)NC(CH3)NCH(CH)CH3* → CH3CH(CH)NC(CH3)N* + CH3CHC*", "times": "2", "rev-vdW-DF2": [-0.54, 0.58, 7.8, 8.8, 9.5], "r²SCAN+rVV10": [-0.9, 0.26, 11.3, 11.6, 11.9], "optB88-vdW": [-0.5, 0.62, 7.4, 8.4, 9.2], "RPBE": [-0.53, 0.82, 5.2, 6.7, 7.7], "bonds_at_the_saddle": "C–N 2.01 Å", "log10_prefactor": 13.9}, {"step": "CH3CH(CH)NC(CH3)N* → CH3CH(C)NC(CH3)N* + H*", "times": "2", "rev-vdW-DF2": [-0.21, 0.53, 8.7, 9.5, 10.1], "r²SCAN+rVV10": [0.38, 0.8, 5.9, 7.2, 8.1], "optB88-vdW": [-0.24, 0.57, 8.3, 9.2, 9.8], "RPBE": [-0.41, 0.62, 7.7, 8.7, 9.4], "bonds_at_the_saddle": "C–H 1.69 Å", "log10_prefactor": 14.2}, {"step": "CH3CH(C)NC(CH3)N* → CH3C(N)N* + CH3CHC*", "times": "2", "rev-vdW-DF2": [-0.18, 0.75, 6.0, 7.3, 8.2], "r²SCAN+rVV10": [-0.38, 0.47, 8.9, 9.7, 10.2], "optB88-vdW": [-0.1, 0.81, 5.3, 6.7, 7.7], "RPBE": [0.06, 1.08, 2.4, 4.3, 5.7], "bonds_at_the_saddle": "C–N 2.04 Å", "log10_prefactor": 13.8}, {"step": "CH3C(N)N* → CH3CN* + N*", "times": "2", "rev-vdW-DF2": [-0.34, 0.81, 5.2, 6.7, 7.7], "r²SCAN+rVV10": [-0.01, 1.06, 2.5, 4.4, 5.8], "optB88-vdW": [-0.33, 0.78, 5.4, 6.8, 7.8], "RPBE": [-0.22, 0.84, 4.9, 6.4, 7.5], "bonds_at_the_saddle": "C–N 1.96 Å", "log10_prefactor": 13.7}, {"step": "CH3CHC* → CH2CHC* + H*", "times": "4", "rev-vdW-DF2": [-0.06, 0.84, 5.1, 6.4, 7.4], "r²SCAN+rVV10": [-0.16, 0.99, 3.6, 5.1, 6.3], "optB88-vdW": [0.1, 0.95, 4.1, 5.5, 6.6], "RPBE": [0.33, 1.13, 2.0, 3.9, 5.2], "bonds_at_the_saddle": "C–H 1.57 Å", "log10_prefactor": 13.9}, {"step": "CH2CHC* → CHCHC* + H*", "times": "4", "rev-vdW-DF2": [-0.05, 0.45, 9.6, 10.2, 10.7], "r²SCAN+rVV10": [0.1, 0.67, 7.3, 8.3, 9.1], "optB88-vdW": [-0.01, 0.5, 9.0, 9.8, 10.3], "RPBE": [0.05, 0.56, 8.4, 9.3, 9.9], "bonds_at_the_saddle": "C–H 1.66 Å", "log10_prefactor": 14.2}, {"step": "CH3CN* → CH2CN* + H*", "times": "2", "rev-vdW-DF2": [0.87, 5.1, 6.4, 7.4], "r²SCAN+rVV10": [0.44, 1.07, 2.9, 4.7, 5.9], "optB88-vdW": [0.45, 0.96, 4.0, 5.6, 6.7], "RPBE": [0.56, 1.07, 2.9, 4.6, 5.9], "bonds_at_the_saddle": "C–H 1.60 Å", "log10_prefactor": 14.0}, {"step": "CH2CN* → CHCN* + H*", "times": "2", "rev-vdW-DF2": [0.15, 0.84, 5.3, 6.6, 7.6], "r²SCAN+rVV10": [0.02, 0.94, 4.2, 5.8, 6.8], "optB88-vdW": [0.22, 0.9, 4.6, 6.1, 7.1], "RPBE": [0.3, 0.96, 4.0, 5.6, 6.7], "bonds_at_the_saddle": "C–H 1.59 Å", "log10_prefactor": 14.0}, {"step": "CHCHC* → CHC* + CH*", "times": "4", "rev-vdW-DF2": [-0.07, 0.83, 4.9, 6.4, 7.4], "r²SCAN+rVV10": [-0.01, 0.93, 3.8, 5.5, 6.6], "optB88-vdW": [-0.05, 0.88, 4.4, 5.9, 7.1], "RPBE": [-0.01, 0.91, 4.1, 5.7, 6.8], "bonds_at_the_saddle": "C–C 2.00 Å", "log10_prefactor": 13.7}, {"step": "CHCN* → CN* + CH*", "times": "2", "rev-vdW-DF2": [-0.37, 0.61, 6.1, 7.2, 8.0], "r²SCAN+rVV10": [-0.04, 0.8, 4.1, 5.6, 6.6], "optB88-vdW": [-0.41, 0.58, 6.4, 7.5, 8.2], "RPBE": [-0.31, 0.67, 5.5, 6.7, 7.6], "bonds_at_the_saddle": "C–C 2.24 Å", "log10_prefactor": 12.6}, {"step": "CHC* → CH* + C*", "times": "4", "rev-vdW-DF2": [0.49, 1.36, -1.0, 1.4, 3.2], "r²SCAN+rVV10": [1.23, 1.84, -6.2, -2.9, -0.5], "optB88-vdW": [0.47, 1.36, -1.1, 1.3, 3.1], "RPBE": [0.66, 1.48, -2.4, 0.3, 2.2], "bonds_at_the_saddle": "C–C 1.91 Å", "log10_prefactor": 13.3}, {"step": "CH* → C* + H*", "times": "8", "rev-vdW-DF2": [0.28, 1.03, 3.3, 5.1, 6.3], "r²SCAN+rVV10": [0.4, 1.22, 1.3, 3.4, 4.9], "optB88-vdW": [0.33, 1.09, 2.7, 4.5, 5.9], "RPBE": [0.44, 1.2, 1.6, 3.6, 5.1], "bonds_at_the_saddle": "C–H 1.66 Å", "log10_prefactor": 14.2}, {"step": "CN* + H* → HCN*", "times": "2", "rev-vdW-DF2": [-0.03, 0.89, 4.2, 5.9, 7.0], "r²SCAN+rVV10": [0.04, 1.07, 2.4, 4.3, 5.7], "optB88-vdW": [-0.03, 0.91, 4.0, 5.7, 6.9], "RPBE": [-0.04, 0.91, 4.0, 5.7, 6.9], "bonds_at_the_saddle": "C–H 1.60 Å", "log10_prefactor": 13.7}, {"step": "CH* + N* → HCN*", "times": "2", "rev-vdW-DF2": [0.03, 1.24, -0.1, 2.2, 3.9], "r²SCAN+rVV10": [-0.79, 0.91, 3.4, 5.1, 6.3], "optB88-vdW": [0.06, 1.26, -0.3, 2.0, 3.7], "RPBE": [-0.16, 1.16, 0.8, 3.0, 4.5], "bonds_at_the_saddle": "C–N 1.89 Å", "log10_prefactor": 13.1}, {"step": "HCN* → HCN(g)", "times": "4", "rev-vdW-DF2": [1.91, 1.91, -3.1, 0.4, 2.8], "r²SCAN+rVV10": [2.08, 2.08, -4.9, -1.1, 1.5], "optB88-vdW": [1.76, 1.76, -1.4, 1.7, 3.9], "RPBE": [1.01, 1.01, 6.5, 8.3, 9.5], "log10_prefactor": 17.2}, {"step": "2 H* → H2*, with no saddle by assumption", "times": "15", "note": "Many starts of H2* fell apart as they relaxed on the learned potential PET-MAD, so the simulation lets it split and rejoin with no saddle, beside any path that has one. DFT didn't test that.", "reaction_energy_eV": {"rev-vdW-DF2": 0.81, "r²SCAN+rVV10": 0.94, "optB88-vdW": 0.78, "RPBE": 0.78}}, {"step": "H2* → H2(g)", "times": "15", "rev-vdW-DF2": [0.29, 0.29, 11.6, 12.0, 12.3], "r²SCAN+rVV10": [0.34, 0.34, 11.0, 11.6, 11.9], "optB88-vdW": [0.22, 0.22, 12.4, 12.7, 12.9], "RPBE": [0.02, 0.02, 13.0, 13.1, 13.1], "log10_prefactor": 14.6}, {"step": "Co* → Co(s)", "reaction_energy_eV": {"rev-vdW-DF2": -1.03, "r²SCAN+rVV10": -0.95, "optB88-vdW": -0.98, "RPBE": -0.94}}]}, {"dose": "O2", "sum": "12 O2(g) + 12 C* → 12 CO2(g)", "steps": [{"step": "O2(g) → O2*", "times": "12", "rev-vdW-DF2": [-0.83, 0.0, 5.2, 5.1, 5.1], "r²SCAN+rVV10": [-0.85, 0.0, 5.2, 5.1, 5.1], "optB88-vdW": [-0.87, 0.0, 5.2, 5.1, 5.1], "RPBE": [-0.15, 0.0, 3.5, 3.3, 3.3]}, {"step": "O2* → 2 O*, with no saddle by assumption", "times": "12", "note": "Many starts of O2* fell apart as they relaxed on the learned potential PET-MAD, so the simulation lets it split and rejoin with no saddle, beside any path that has one. DFT didn't test that.", "reaction_energy_eV": {"rev-vdW-DF2": -4.69, "r²SCAN+rVV10": -4.82, "optB88-vdW": -4.71, "RPBE": -4.36}}, {"step": "C* + O* → CO*", "times": "12", "rev-vdW-DF2": [-0.54, 1.74, -5.0, -1.8, 0.5], "r²SCAN+rVV10": [-0.79, 1.6, -3.5, -0.6, 1.5], "optB88-vdW": [-0.55, 1.76, -5.2, -1.9, 0.4], "RPBE": [-0.97, 1.66, -4.1, -1.0, 1.1], "bonds_at_the_saddle": "C–O 1.80 Å", "log10_prefactor": 13.5}, {"step": "CO* + O* → CO2*", "times": "12", "rev-vdW-DF2": [1.2, 1.43, -2.2, 0.5, 2.4], "r²SCAN+rVV10": [1.07, 1.16, 0.7, 2.8, 4.4], "optB88-vdW": [1.15, 1.41, -2.0, 0.6, 2.5], "RPBE": [0.49, 1.3, -0.8, 1.6, 3.3], "bonds_at_the_saddle": "O–C 1.59 Å", "log10_prefactor": 13.0}, {"step": "CO2* → CO2(g)", "times": "12", "rev-vdW-DF2": [0.16, 0.16, 12.5, 12.6, 12.7], "r²SCAN+rVV10": [0.23, 0.23, 11.7, 12.0, 12.1], "optB88-vdW": [0.21, 0.21, 11.9, 12.1, 12.3], "RPBE": [-0.07, 0.0, 13.0, 13.1, 13.1], "log10_prefactor": 14.0}]}]}, "competing_reactions": {"fastest_steps_of_each_reactant_and_ligand": {"Co(iPr-amd)2*": [{"step": "Co(iPr-amd)2* → Co(iPr-amd)* + iPr-amd*", "values": "as above"}, {"step": "Co(iPr-amd)2* + H* → Co(iPr-amd)* + HiPr-amd*", "note": "Its top is the highest of several saddles.", "rev-vdW-DF2": [-0.19, 0.98, 4.2, 6.0, 7.2], "r²SCAN+rVV10": [0.05, 1.07, 3.2, 5.2, 6.5], "optB88-vdW": [-0.04, 0.98, 4.2, 6.0, 7.2], "RPBE": [-0.2, 0.74, 6.7, 8.0, 9.0], "bonds_at_the_saddle": "Co–N 3.71 Å, N–H 1.45 Å", "log10_prefactor": 14.6}, {"step": "Co(iPr-amd)2* + O* → Co(CH3CH(CH2)NC(CH3)NCH(CH3)CH3)(iPr-amd)* + OH*", "rev-vdW-DF2": [-0.62, 1.09, 2.6, 4.4, 5.6], "r²SCAN+rVV10": [-0.81, 0.92, 4.4, 5.9, 6.9], "optB88-vdW": [-0.47, 1.19, 1.6, 3.5, 4.9], "RPBE": [-0.13, 1.31, 0.3, 2.4, 4.0], "bonds_at_the_saddle": "C–H 1.42 Å, H–O 1.23 Å", "log10_prefactor": 14.0}, {"step": "Co(iPr-amd)2* → Co(iPr-amd)2(g)", "rev-vdW-DF2": [3.02, 3.02, -10.8, -5.1, -1.2], "r²SCAN+rVV10": [3.11, 3.11, -11.7, -5.9, -1.8], "optB88-vdW": [3.23, 3.23, -12.9, -6.9, -2.7], "RPBE": [-1.28, 0.0, 13.0, 13.1, 13.1], "log10_prefactor": 21.4}], "O2*": [{"step": "O2* → 2 O*", "note": "Its lowest proposed path had no saddle. Any further barrier is the height of a pose on that path over the lowest one.", "rev-vdW-DF2": [-4.69, 0.0, 13.0, 13.1, 13.1], "r²SCAN+rVV10": [-4.82, 0.0, 13.0, 13.1, 13.1], "optB88-vdW": [-4.71, 0.0, 13.0, 13.1, 13.1], "RPBE": [-4.36, 0.0, 13.0, 13.1, 13.1], "log10_prefactor": 13.1}, {"step": "O2* → O2(g)", "rev-vdW-DF2": [0.83, 0.83, 7.4, 8.8, 9.8], "r²SCAN+rVV10": [0.85, 0.85, 7.2, 8.7, 9.7], "optB88-vdW": [0.87, 0.87, 7.0, 8.5, 9.5], "RPBE": [0.15, 0.15, 13.0, 13.1, 13.1], "log10_prefactor": 16.1}], "CH3OH*": [{"step": "CH3OH* → CH3OH(g)", "rev-vdW-DF2": [0.57, 0.57, 10.5, 11.3, 11.9], "r²SCAN+rVV10": [0.7, 0.7, 9.1, 10.2, 10.9], "optB88-vdW": [0.61, 0.61, 10.0, 11.0, 11.6], "RPBE": [0.0, 0.0, 13.0, 13.1, 13.1], "log10_prefactor": 16.4}, {"step": "iPr-amd* + CH3OH* → HiPr-amd* + CH3O*", "rev-vdW-DF2": [-0.44, 9.0, 9.5, 9.8], "r²SCAN+rVV10": [-0.38, 0.44, 8.5, 9.1, 9.4], "optB88-vdW": [-0.4, 0.42, 8.7, 9.2, 9.6], "RPBE": [0.03, 0.82, 4.4, 5.7, 6.6], "bonds_at_the_saddle": "O–H 1.18 Å, N–H 1.31 Å", "log10_prefactor": 12.9}, {"step": "CH3OH* → CH3O* + H*", "rev-vdW-DF2": [-0.81, 0.79, 6.4, 7.6, 8.4], "r²SCAN+rVV10": [-1.05, 0.79, 6.4, 7.6, 8.4], "optB88-vdW": [-0.78, 0.85, 5.9, 7.1, 8.0], "RPBE": [-0.53, 0.97, 4.6, 6.1, 7.1], "bonds_at_the_saddle": "O–H 1.30 Å", "log10_prefactor": 14.6}], "iPr-amd*": [{"step": "iPr-amd* + CH3OH* → HiPr-amd* + CH3O*", "values": "as above"}, {"step": "iPr-amd* → CH3CH(CH2)NC(CH3)NCH(CH3)CH3* + H*", "values": "as above"}, {"step": "iPr-amd* + O* → CH3CH(CH2)NC(CH3)NCH(CH3)CH3* + OH*", "rev-vdW-DF2": [0.13, 1.46, -1.5, 0.9, 2.5], "r²SCAN+rVV10": [-0.17, 1.28, 0.4, 2.4, 3.9], "optB88-vdW": [0.3, 1.61, -3.1, -0.5, 1.4], "RPBE": [0.6, 1.95, -6.7, -3.4, -1.1], "bonds_at_the_saddle": "C–H 1.51 Å, H–O 1.19 Å", "log10_prefactor": 13.7}]}, "the_precursor_alone": {"about": "One dose and purge of the precursor on the clean face at 400 °C, in rev-vdW-DF2's simulation.", "gases_given_off_less_taken_up_per_nm2": {"H2(g)": 14, "HCN(g)": 3.7, "Co(iPr-amd)2(g)": -0.97, "CH3CN(g)": 0.11, "HiPr-amd(g)": 0.014}, "left_on_each_nm2": {"C*": 11, "C2*": 0.18, "CN*": 0.071}, "one_of_its_routes": "Co(iPr-amd)2(g) → Co(s) + 4 HCN(g) + 15 H2(g) + 12 C*", "steps": [{"step": "Co(iPr-amd)2(g) → Co(iPr-amd)2*", "values": "as above"}, {"step": "Co(iPr-amd)2* → Co(iPr-amd)* + iPr-amd*", "values": "as above"}, {"step": "Co(iPr-amd)* → Co* + iPr-amd*", "values": "as above"}, {"step": "iPr-amd* → CH3CH(CH2)NC(CH3)NCH(CH3)CH3* + H*", "times": "2", "values": "as above"}, {"step": "CH3CH(CH2)NC(CH3)NCH(CH3)CH3* → CH3CH(CH)NC(CH3)NCH(CH3)CH3* + H*", "times": "2", "values": "as above"}, {"step": "CH3CH(CH)NC(CH3)NCH(CH3)CH3* → CH3CH(CH)NC(CH3)NCH(CH2)CH3* + H*", "times": "2", "values": "as above"}, {"step": "CH3CH(CH)NC(CH3)NCH(CH2)CH3* → CH3CH(CH)NC(CH3)NCH(CH)CH3* + H*", "times": "2", "values": "as above"}, {"step": "CH3CH(CH)NC(CH3)NCH(CH)CH3* → CH3CH(C)NC(CH3)NCH(CH)CH3* + H*", "times": "2", "values": "as above"}, {"step": "CH3CH(C)NC(CH3)NCH(CH)CH3* → CH3CH(CH)NC(CH3)N* + CH3CHC*", "times": "2", "values": "as above"}, {"step": "CH3CH(CH)NC(CH3)N* → CH3CH(C)NC(CH3)N* + H*", "times": "2", "values": "as above"}, {"step": "CH3CH(C)NC(CH3)N* → CH3C(N)N* + CH3CHC*", "times": "2", "values": "as above"}, {"step": "CH3C(N)N* → CH3CN* + N*", "times": "2", "values": "as above"}, {"step": "CH3CHC* → CH2CHC* + H*", "times": "4", "values": "as above"}, {"step": "CH2CHC* → CHCHC* + H*", "times": "4", "values": "as above"}, {"step": "CH3CN* → CH2CN* + H*", "times": "2", "values": "as above"}, {"step": "CH2CN* → CHCN* + H*", "times": "2", "values": "as above"}, {"step": "CHCHC* → CHC* + CH*", "times": "4", "values": "as above"}, {"step": "CHCN* → CN* + CH*", "times": "2", "values": "as above"}, {"step": "CHC* → CH* + C*", "times": "4", "values": "as above"}, {"step": "CH* → C* + H*", "times": "8", "values": "as above"}, {"step": "CN* + H* → HCN*", "times": "2", "values": "as above"}, {"step": "CH* + N* → HCN*", "times": "2", "values": "as above"}, {"step": "HCN* → HCN(g)", "times": "4", "values": "as above"}, {"step": "2 H* → H2*, with no saddle by assumption", "times": "15", "values": "as above"}, {"step": "H2* → H2(g)", "times": "15", "values": "as above"}, {"step": "Co* → Co(s)", "values": "as above"}]}, "by_thermodynamics": {"about": "Each reactant's most favourable overall reaction by itself or with the film, whatever its rate, among the calculated solids and this network's gases, by rev-vdW-DF2's free energy at 300 °C.", "Co(iPr-amd)2": {"reaction": "Co(iPr-amd)2(g) → Co(s) + 15/2 C(s) + 2 N2(g) + 17/2 CH4(g)", "electronic energy, and free energy at 200, 300 and 400 °C with each gas at 1 bar, in eV": {"rev-vdW-DF2": [-4.5, -11.55, -12.83, -14.09], "r²SCAN+rVV10": [-3.9, -10.94, -12.23, -13.49], "optB88-vdW": [-4.57, -11.61, -12.9, -14.16], "RPBE": [-5.61, -12.66, -13.94, -15.2]}, "agreement": "The functionals agree on the sign at 300 °C, where they differ by up to 1.71 eV, or 13% of its mean size."}, "O2": {"reaction": "3/2 Co(s) + O2(g) → 1/2 Co3O4(s)", "electronic energy, and free energy at 200, 300 and 400 °C with each gas at 1 bar, in eV": {"rev-vdW-DF2": [-4.09, -3.09, -2.89, -2.7], "r²SCAN+rVV10": [-5.02, -4.02, -3.82, -3.63], "optB88-vdW": [-4.46, -3.46, -3.26, -3.07], "RPBE": [-3.03, -2.03, -1.83, -1.63]}, "agreement": "The functionals agree on the sign at 300 °C, where they differ by up to 1.99 eV, or 67% of its mean size."}, "CH3OH": {"reaction": "CH3OH(g) → 1/4 CO2(g) + 3/4 CH4(g) + 1/2 H2O(g)", "electronic energy, and free energy at 200, 300 and 400 °C with each gas at 1 bar, in eV": {"rev-vdW-DF2": [-0.68, -0.99, -1.04, -1.09], "r²SCAN+rVV10": [-0.7, -1.01, -1.06, -1.11], "optB88-vdW": [-0.68, -0.99, -1.04, -1.1], "RPBE": [-0.78, -1.09, -1.15, -1.2]}, "agreement": "The functionals agree on the sign at 300 °C, where they differ by up to 0.11 eV, or 10% of its mean size."}}, "decomposition_in_the_gas": {"method": "Single points in Gaussian bases in our DFT code, on PBE0-D3(BJ) structures, for the single steps that a search with the learned potential OrbMol-v2 found likeliest. Saddles have transition-state theory's rates, and bonds that break without one a ceiling, from rejoining at every collision. The rates are for 10 Pa of the vapour in 100 Pa of N2, and are forward ones alone, so less is lost where the products rejoin. Surfaces, chains and routes of several steps aren't counted, and can be far faster. Against 5 measured rates of silanes' and aluminium alkyls' eliminations at high pressure, the rates were off by a mean factor of 18.1 in ωB97M-V, 19.8 in PBE0-D3(BJ) and 86.0 in r²SCAN-D4. As free-energy barriers, in ωB97M-V, 8 differences between them of over 0.2 eV (0.68 on average) were 29% off, and 100% had the right sign. So ωB97M-V missed our pass mark (tenfold, with differences under 50% off and 85% right in sign). No transition metal's rate was checked, nor the slowing at low pressure. These rates aren't in the simulation.", "Co(iPr-amd)2": {"fastest_at_400_°C": "Co(iPr-amd)2 → CoH(iPr-amd) + CH3CH(CH3)NC(CH3)NC(CH3)CH3", "log10 of the calculated channels' forward rate per second at 200, 300 and 400 °C": {"ωB97M-V": [-5.5, -2.3, 0.0], "PBE0-D3(BJ)": [-6.2, -1.9, 0.3], "r²SCAN-D4": [-5.7, -0.9, 1.3], "ωB97M(2)": [-6.5, -2.5, -0.1]}}, "O2": {"fastest_at_400_°C": "O2 → 2 O", "log10 of a ceiling on the calculated channels' forward rate per second at 200, 300 and 400 °C": {"ωB97M-V": [-48.3, -38.7, -32.0], "PBE0-D3(BJ)": [-49.1, -39.4, -32.5], "r²SCAN-D4": [-51.4, -41.2, -34.1], "ωB97M(2)": [-47.9, -38.4, -31.7], "CCSD(T)": [-45.8, -36.6, -30.2]}}, "CH3OH": {"fastest_at_400_°C": "CH3OH → CH3 + OH", "log10 of a ceiling on the calculated channels' forward rate per second at 200, 300 and 400 °C": {"ωB97M-V": [-27.2, -20.1, -15.0], "PBE0-D3(BJ)": [-26.3, -19.3, -14.4], "r²SCAN-D4": [-24.5, -17.9, -13.2], "ωB97M(2)": [-27.5, -20.3, -15.2], "CCSD(T)": [-26.8, -19.7, -14.8]}}}}, "simulated_growth": {"about": "Simulated every 25 °C. Growth is the metal's atoms a nm² in the last cycle, and counts from 0.15. It's unlimited, as in chemical vapour deposition, if it's over 30 or if a dose of the precursor by itself still deposits over a quarter as much after 200 to 1,900 s of it, on the shared steps, which lack any traps or routes that this cycle's add. That deposit may then still be changing, by tenfold or more. What one reactant deposits otherwise is named at about that share, and etching is a net loss of the metal. Such rates assume an endless supply of gas. Self-limited growth needn't be saturated, since the cycle may clear the residues that stop a reactant by itself. A window is where growth is self-limited, the metal's share of the deposit is within 9 at.% of the film's, the precursor doesn't go on depositing with its residues, and no foreign solid is named. One is named only if it's favoured at the end of every dose (in unlimited growth, of the precursor's), among the elements and the incomplete set of compounds, nearly all binary, that were calculated. The face also has to hold over one atom a nm² of each of its foreign elements, even if only in whole ligands, so a solid may be favoured within a window too. Of several, the one that gains most for each of its atoms is named, though another may be more stable. Wherever growth passed those tests as self-limited, up to five cycles were also run with the precursor's dose 100 times as long, and likewise with that of any co-reactant with Al or Zn. The precursor's part of a deposit is its metal, and that co-reactant's is all the rest. Unless that part was then under 4.5 atoms a nm², or under 7.5 times the usual growth, whole runs followed with the dose 10 and 100 times as long, and one that swings gives its mean. A rise from one length to the next is steep if each usual dose's length adds over 0.15 atoms a nm², and over a quarter of the usual growth. Growth doesn't count as self-limited where that part passes 45 atoms a nm² (80 for the precursor on a metal, with a co-reactant of Si or B, or with one of Al or Zn where the precursor alone deposits under 0.15) with or after a steep rise, even if it then levels off. Where the hundredfold dose gave under 45, but over 13.5 and over 22.5 times the usual growth, a dose 1,000 times as long was run too, which counts only if its own rise is steep. All those runs start from the clean face, which a longer dose can poison sooner, so a rise can be missed. The amounts are given up to 400 °C, and not for the further runs. All four functionals put every checked deposition from a halide, a carbonyl or RuO4 too far uphill, by about half of its enthalpy's mean size, so a lack of growth, or etching, may be false even where they agree.", "doubt": "With no Hubbard U, rev-vdW-DF2 forms CoO from its elements with a static energy of -1.58 eV, 32% less in size than r²SCAN+rVV10's -2.33, so it may miss an oxide. As the precursor lands, a ligand already lets go of much of its hold on the metal, so its binding includes that, and its first barriers aren't those of the whole molecule. Whether a search finds such a form is partly chance, and can make similar precursors' binding differ by over 2 eV. The precursor's carbon has no sink in the model's main runs, so any that stays shuts the face, and limits the growth by assumption. A lack of deposition by the precursor alone, or a window's upper end, is therefore no sign that it's stable. Only bare C atoms and chains become graphite, so any other fragments can jam the face, and delay that by over 100 K. CoO leaves as fast as its vapour pressure in the model allows at 650 °C in RPBE. That rate is an upper bound, and the pressure can be several powers of ten off, so any etching, onset or end of growth there is unsure. Each functional takes free Co(iPr-amd)2 at its own lowest spin, with 1 unpaired electron in rev-vdW-DF2, but 3 in r²SCAN+rVV10 and 3 in RPBE. On the face they all began from rev-vdW-DF2's spin, so one that favours another may bind it too weakly, by up to several tenths of an eV. Near or below the simulated amounts of C*, DFT's layers rebuild the face or react, so their saturation is unsure, and a real face may go on reacting. Whether rev-vdW-DF2 has a window rests on which adsorbates are assumed to crowd each other.", "rev-vdW-DF2": {"outcomes": {"50 to 175 °C": "no growth of Co, with solid Co3O4 favoured", "200 to 300 °C": "no growth of Co", "325 to 650 °C": "self-limited growth"}, "°C": [100, 150, 200, 250, 300, 350, 400], "Co in a cycle": [0, 0, 0, 0, 0.034], "Co from the precursor alone, with no sink for its carbon": [0, 0, 0, 0, 0, 0, 0], "Co from the precursor alone, if its residues can form solids, and its carbon graphite, with no barrier": [0.0096, 0, 0, 0, 0.016, 0.1, 0.6], "earlier_cycles_that_did_grow_where_the_last_doesn't,_if_ten_or_more": {"300 °C": 10}, "C left in broken ligands by its first dose": [10, 9.6, 8.4, 8.7, 10, 12], "at_300_°C_where_the_cycles_give_no_growth": {"left_on_each_nm2": {"N*": 4.5, "O*": 3.5, "C*": 0.066, "CN*": 0.063}, "most_limiting_step": "CH* + N* → HCN*, in the dose and purge of Co(iPr-amd)2. Its barrier on the bare face is 1.24 eV. Made ten times faster both ways, it raises the growth a few cycles later from 0.034 to 0.73, the most of 52 tried that pile up no residue. Over the last 20 of 200 more cycles the mean growth is 0.73 with that haste, and 0.034 without."}}, "r²SCAN+rVV10": {"outcomes": {"50 to 200 °C": "no growth of Co, with solid Co3O4 favoured", "225 to 375 °C": "self-limited growth", "400 to 550 °C": "no growth of Co", "575 to 650 °C": "self-limited growth"}, "°C": [100, 150, 200, 250, 300, 350, 400], "Co in a cycle": [0, 0, 0, 0.6], "Co from the precursor alone, with no sink for its carbon": [0, 0, 0, 0, 0, 0, 0], "Co from the precursor alone, if its residues can form solids, and its carbon graphite, with no barrier": [0, 0.03, 0.31, 2.1, 6.9, 28, 120], "C left in broken ligands by its first dose": [10, 8.7, 6.2, 7.0, 8.8, 9.4, 9.5], "at_200_°C_where_the_cycles_give_no_growth": {"left_on_each_nm2": {"O*": 19, "NO*": 4.0, "CN*": 1.3, "CoO(iPr-amd)*": 0.56}}}, "optB88-vdW": {"outcomes": {"50 to 275 °C": "no growth of Co, with solid Co3O4 favoured", "300 to 650 °C": "self-limited growth"}, "°C": [100, 150, 200, 250, 300, 350, 400], "Co in a cycle": [0, 0, 0, 0], "Co from the precursor alone, with no sink for its carbon": [0, 0, 0, 0, 0, 0, 0], "Co from the precursor alone, if its residues can form solids, and its carbon graphite, with no barrier": [0.018, 0.026, 0.0083, 0, 0.018, 0.12, 0.72], "C left in broken ligands by its first dose": [10, 9.6, 9.4, 9.1, 8.8, 10, 12], "at_275_°C_where_the_cycles_give_no_growth": {"left_on_each_nm2": {"O*": 7.8, "N*": 4.9}, "most_limiting_step": "CH* + N* → HCN*, in the dose and purge of Co(iPr-amd)2. Its barrier on the bare face is 1.26 eV. Made ten times faster both ways, it raises the growth a few cycles later from 0.018 to 0.11, the most of 57 tried that pile up no residue. Over the last 20 of 200 more cycles the mean growth is 1 with that haste, and 0.018 without."}}, "RPBE": {"outcomes": {"50 to 500 °C": "no growth of Co, with solid Co3O4 favoured", "525 to 650 °C": "no growth of Co"}, "°C": [100, 150, 200, 250, 300, 350, 400], "Co in a cycle": [0, 0, 0, 0, 0, 0, 0], "Co from the precursor alone, with no sink for its carbon": [0, 0, 0, 0, 0, 0, 0], "Co from the precursor alone, if its residues can form solids, and its carbon graphite, with no barrier": [0, 0, 0, 0, 0, 0, 0], "C left in broken ligands by its first dose": [0, 0, 0, 0, 0, 0, 0], "at_400_°C_where_the_cycles_give_no_growth": {"left_on_each_nm2": {"O*": 9.6}}}, "rev-vdW-DF2, if every adsorbate crowds every other": {"50 °C": "no growth of Co, with solid C favoured", "75 to 650 °C": "no growth of Co, with solid Co3O4 favoured"}}, "one_simulated_cycle": {"about": "Only the largest amounts are given.", "doses": [{"dose": "Co(iPr-amd)2", "gases_given_off_less_taken_up": {"H2(g)": 6.9, "HCN(g)": 1.7, "CH3CN(g)": 0.049, "CO(g)": 0.021, "HiPr-amd(g)": 0.0062}, "left_after_its_purge": {"C*": 11, "C2*": 0.17, "CN*": 0.17, "O*": 0.096}}, {"dose": "O2", "gases_given_off_less_taken_up": {"O2(g)": -18, "CO2(g)": 11}, "left_after_its_purge": {"O*": 14, "NO*": 0.11, "CN*": 0.065}}, {"dose": "CH3OH", "gases_given_off_less_taken_up": {"H2(g)": 4600, "CH3OH(g)": -2300, "CO(g)": 2300, "CO2(g)": 18, "H2O(g)": 1.9, "HCHO(g)": 1.4, "HCN(g)": 0.11}, "left_after_its_purge": {"C*": 5.1, "C2*": 0.26, "O*": 0.12, "CN*": 0.068}}]}, "simulated_window_up_to_400_°C": {"rev-vdW-DF2": "325 to 400 °C", "optB88-vdW": "300 to 400 °C", "RPBE": "none", "rev-vdW-DF2, if every adsorbate crowds every other": "none", "rev-vdW-DF2, if the steps whose tops weren't found have no barrier": "325 to 400 °C", "what the precursor's own deposition leaves of each window if its carbon can also become graphite with no barrier": {"rev-vdW-DF2": "325 to 350 °C", "optB88-vdW": "300 to 350 °C"}, "caveat": "Within rev-vdW-DF2's window, a long dose of the precursor by itself favours solid C. It might go on decomposing on that solid, which the model can't show, so a real window may end far lower.", "solids_within_a_cycle": "The model keeps such atoms on top, for another dose to remove, so a real film may be less pure, or that solid."}}